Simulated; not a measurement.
{"formula": "BiO(NO3)", "space_group": "Pcca", "property": "point defect", "of": {"defect": "O vacancy", "site": ["O", "4d", 0.25, 0, 0.0141]}, "method": {"name": "DD-RSH-CAM supercell at one k-point, with the atoms held where r²SCAN+rVV10 left them after a search in PBEsol, and corrected for its size", "program": "VASP 6.6.1, with our DFT code for the band gap and the permittivities, and pydefect 0.10.1 for the correction", "known_error": "Seven anion vacancies' levels were 0.2 eV from measured ones on average."}, "notes": ["In our tests on nine oxides of Zn, Cd or main-group metals, DD-RSH-CAM's gap was always wider than the measured one, by 0.7 eV on average. So this gap may be too wide, and levels may lie nearer one edge or both than is given.", "The remaining notes are on the crystal's structure and ground state.", "Without spin–orbit coupling, a wide gap in r²SCAN+rVV10 of an oxide of Bi is typically within about 10% of the measured edge of absorption.", "With spin–orbit coupling a gap in r²SCAN+rVV10 is usually too narrow, so it needn't be nearer the real one than the gap without."], "caution": "Some of these results are doubtful; see the notes after them.", "values": {"host_band_gap_eV": 5.09, "stable_charges": [2, 0], "further_charges_may_be_stable": true, "transition_levels": [{"charges": "+2/0", "above_valence_band_eV": 3.23, "below_conduction_band_eV": 1.86}]}, "structure": {"cell": {"a": 5.63, "b": 9.223, "c": 5.646}, "sites": [["Bi", "4c", 0, 0.1321, 0.25], ["N", "4c", 0, 0.6366, 0.25], ["O", "4c", 0, 0.5067, 0.25], ["O", "4d", 0.25, 0, 0.0141], ["O", "8f", 0.1351, 0.2896, 0.8878]], "relaxed_in": "r²SCAN+rVV10", "starting_structure": "a guess, made by putting other elements into another crystal's structure, and relaxing or resizing it with learned potentials"}, "ground_state": {"method": "r²SCAN+rVV10", "program": "our DFT code", "energy_above_hull_meV_per_atom": 0, "magnetic_order": "none"}, "notes_on_the_results": {"notes": ["Charges from +2 to 0 were calculated, in a supercell of 96 atoms whose images lie 11.3 Å apart. There, at one mean-value k-point, away from Γ, VASP relaxed nine defect structures with PBEsol, and then, with r²SCAN+rVV10, the best at each charge that the defect held. A relaxation stops, often at its first step in the second functional, once it is predicted to gain under 4 meV more in the first or 8 meV in the second, and that gain is counted. One that runs out of steps may have up to 50 meV left. The size correction (after Kumagai and Oba) uses a static permittivity of 11 to 44 by axis. Of two sites it is on the one that is lowest at a charge of +2, by 0.58 eV in PBEsol. Its other charges were started only there, and on another site its levels may differ.", "VASP then ran DD-RSH-CAM on three of the defect's structures and on the perfect cell, with the atoms held. Those are the states that were stable in r²SCAN or might become so, and the hybrid hasn't tested any other charge. The valence-band top is the perfect cell's highest level, moved by r²SCAN's step from its k-point to the true top, and the gap of 5.1 eV is DD-RSH-CAM's by our DFT code. These values leave out spin–orbit coupling, which narrows the ground state's gap by 0.60 eV. DD-RSH-CAM's share of exact exchange falls from 100% at short range to 22% at long range, which is the inverse of the crystal's electronic permittivity, and is half way between at 0.4 Å.", "As the Fermi level rises through the gap, the defect's charge goes from +2 to 0. (+2/0) lies 3.23 eV above the valence-band top and 1.86 eV below the conduction-band bottom. It takes more than one electron at once (negative U), and there the charge +1 lies 0.14 eV higher. No negative state was found to be stable in the gap.", "Counting from the valence-band top, the study from r²SCAN+rVV10's energies, in HSE06's gap of 4.1 eV, has (+2/0) at 2.62 eV. That puts (+2/0) 1.47 eV below HSE06's conduction-band bottom.", "At a charge of +2, its 4 nearest Bi (at first 2.29 to 2.39 Å away) move about 0.25 Å outwards. At a charge of 0, its 4 nearest Bi (at first 2.29 to 2.39 Å away) move by up to 0.1 Å outwards and 0.1 Å inwards.", "It didn't settle on every site, so a lower one may have been missed. No run was made at a negative charge, since the search stops where PBEsol shows no level of the defect's own for more electrons, so such a state isn't ruled out."]}, "run_times": {"this_property": ["Our DFT code, r²SCAN DFPT permittivity and Born charges with their ground state (24 atoms, 36 k-points, further k-points of its own for the field's response): 15 s on 16 vCPUs (AMD EPYC).", "Our DFT code, RPA@r²SCAN dielectric matrix at one q-point with its ground state (24 atoms, 2 k-points, 1,223 empty bands, 150 eV screening cutoff): 36 s on 16 vCPUs (Intel Xeon).", "Our DFT code, DD-RSH-CAM single point (24 atoms, 18 k-points): 61 s on 16 vCPUs (Intel Xeon).", "Our DFT code, DD-RSH-CAM's screened stand-in single point with band energies, 2 runs (24 atoms, 18 k-points): 73 s (bands at 1 k-point) and 91 s (bands at 3 k-points) on 16 vCPUs (Intel Xeon).", "Our DFT code, r²SCAN single point (24 atoms, 36 k-points): 14 s on 4 vCPUs (AMD EPYC).", "Our DFT code, r²SCAN single point (24 atoms, 150 k-points): 9 s on 16 vCPUs (AMD EPYC).", "Our DFT code, r²SCAN single point with band energies, 3 runs (24 atoms, 36 k-points): from 8 s (bands at 50 k-points) to 10 s (bands at 44 k-points) on 16 vCPUs (AMD EPYC), summing to 28 s.", "Our DFT code, HSE06 single point with band energies, 2 runs (24 atoms, 18 k-points): 50 s (bands at 1 k-point) and 61 s (bands at 3 k-points) on 16 vCPUs (Intel Xeon).", "Our DFT code, r²SCAN single point with band energies (24 atoms, 64 k-points, bands at 4 k-points): 25 s on 4 vCPUs (Intel Xeon).", "Our DFT code, r²SCAN DFPT Γ-point phonons, permittivity and Born charges with their ground state (24 atoms, 36 k-points, further k-points of its own for the field's response): 1.8 min on 16 vCPUs (Intel Xeon).", "Our DFT code, r²SCAN DFPT Γ-point phonons with their ground state (24 atoms, 120 k-points): 2.4 min on 16 vCPUs (Intel Xeon).", "pydefect, finite-size charge corrections, 9 runs: 2 to 4 s each on 4 vCPUs (AMD EPYC), summing to 22 s.", "Its runs, timed or not, include those on the perfect crystal, and the semilocal search for the defect's structures."]}}